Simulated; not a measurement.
{"formula": "Lu2Ru1.5Sn0.5O7", "space_group": "Fd-3m", "property": "random alloy", "of": {"alloy": "Lu2(Ru1-xSnx)2O7", "x": 0.25}, "method": {"name": "r²SCAN on a special quasirandom cell of 88 atoms, at 0 K and without the entropy of mixing; the gap is HSE06's without spin–orbit coupling, from that cell's highest filled level to its lowest empty one", "program": "The DFT code, and icet 4.0 for the arrangement", "known_error": "In our one test on a magnet of a 4d or 5d metal HSE06's gap was about 2 eV wider than the measured one, and in 44 magnetic insulators of 3d metals it missed by 0.7 eV on average."}, "notes": ["The gap is that of one small arrangement, whose outermost levels may lie on a few atoms, so it can differ in a larger cell.", "In our tests two codes' mixing energies differed by up to 1.3 meV per atom, which here would be 0.04 eV in the interaction parameter.", "Without a U, r²SCAN's gap in a compound with moments on an open d shell can be several times too narrow, or missing.", "HSE06 can hold up the moments of an open d shell, and open a false gap in a compound that is really a metal, or make a real gap far too wide.", "r²SCAN can choose the wrong magnetic order for an end member, or give one to a crystal that really has none.", "Spin–orbit coupling is left out, though it is strong on Ru, and can change or remove the moments, and with them the order and any gap.", "The cell holds only 4 Sn atoms, so it is a rough stand-in for a random alloy.", "The distances are means over each shared site's 6 nearest atoms."], "structure": {"origin_choice": 2, "cell": {"a": 10.114}, "sites": [["Lu", "16c", 0, 0, 0], [{"Ru": 0.75, "Sn": 0.25}, "16d", 0.5, 0.5, 0.5], ["O", "8a", 0.125, 0.125, 0.125], ["O", "48f", 0.4104, 0.125, 0.125]], "relaxed_in": "r²SCAN", "starting_structure": "one between the relaxed Lu2Ru2O7 and Lu2Sn2O7, both begun in the structure of Lu2Ru2O7, which is a calculated one from the Materials Project"}, "values": {"band_gap_eV": 1.91, "mixing_energy_meV_per_atom": 6.5, "interaction_parameter_eV_per_shared_site": 0.192, "formation_energy_eV_per_atom": -2.507, "net_spin_moment_μB_per_atom": 0.0, "mean_sizes_of_spin_moments_in_atomic_spheres_μB": {"Ru": 1.18}, "density_g_per_cm3": 8.64, "volume_Å3_per_atom": 11.76, "volume_above_vegards_law_percent": 0.0, "mean_nearest_neighbour_distances_Å": {"Ru–O": 1.99, "Sn–O": 2.04}}, "ground_state": {"method": "r²SCAN", "program": "dft", "energy_above_hull_meV_per_atom": 7}, "notes_on_the_results": {"notes": ["The cell's spins were started in the antiferromagnetic order that was found for Lu2Ru2O7. No other start was tried, so a lower state may exist, and a real alloy's spins may be disordered. The mixing energy is taken from each end member's own lowest state, which for Lu2Sn2O7 has no moments.", "The search for the arrangement kept half of the Sn atoms on the sites of each direction of spin, as a random alloy has them on average.", "The structure is the supercell's average, in Lu2Ru2O7's symmetry, and the atoms lie up to 0.07 Å from its sites. A learned potential took the relaxation's first steps, and DFT finished it.", "The formation energy is relative to hcp Lu (ferromagnetic in r²SCAN, unlike the real metal; the moments lower that metal by about 25 meV per Lu atom), hcp Ru, grey Sn and O₂ molecules."]}, "run_times": {"this_property": ["r²SCAN single point, 4 runs (22 atoms): from 10 s (5×5×5 k-mesh, light settings) to 20 s (128 k-points, spin-polarised, light settings) on 4 vCPUs (AMD EPYC), summing to 62 s.", "r²SCAN single point, 11 runs (spin-polarised): from 8 s (22 atoms, 5×5×5 k-mesh, light settings) to 18 min (88 atoms, 45 k-points) on 16 vCPUs, summing to 22 min.", "r²SCAN relaxation, 4 runs (spin-polarised): from 13 s (22 atoms, 6×6×6 k-mesh, 5 steps) to 14 min (88 atoms, 3×3×3 k-mesh, 6 steps) on 16 vCPUs, summing to 17 min.", "r²SCAN single point with band energies, 5 runs (spin-polarised): from 51 s (44 atoms, 72 k-points, bands at 8 k-points) to 16 min (88 atoms, 45 k-points, bands at 63 k-points) on 16 vCPUs, summing to 44 min.", "The learned potential PET-MAD, first guess at the structure, which DFT may not use (22 atoms): 9 s on 4 vCPUs (AMD EPYC).", "r²SCAN single point, 2 runs (22 atoms): 19 s (5×5×5 k-mesh) and 34 s (4×4×4 k-mesh, spin-polarised) on 4 vCPUs (Intel Xeon).", "r²SCAN relaxation (22 atoms, 4×4×4 k-mesh, 4 steps): 36 s on 4 vCPUs (Intel Xeon).", "r²SCAN single point with band energies, 2 runs (22 atoms, 4×4×4 k-mesh): 17 s (bands at 2 k-points) and 22 s (bands at 20 k-points) on 4 vCPUs (Intel Xeon).", "The learned potential PET-OMat, relaxations of the shaken end members, with the choice of their supercell (88 atoms): 24 s on 4 vCPUs (Intel Xeon).", "icet and the learned potential PET-OMat, search for a special quasirandom structure, and its relaxation to start DFT from, 2 runs (88 atoms): 31 to 42 s each on 4 vCPUs.", "HSE06 single point with band energies (88 atoms, 8 k-points, bands at 1 k-point, spin-polarised): 25 min on 32 vCPUs (Intel Xeon).", "Together these used 36 vCPU-hours.", "Its runs, timed or not, include those on its pure end members."]}}